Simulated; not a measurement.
{"formula": "C12H14Br2CdN2", "space_group": "P2_1/c", "property": "spin–orbit splittings at the band edges", "method": {"name": "r²SCAN with spin–orbit coupling", "program": "dft", "known_error": "In our tests on 11 semiconductors with no atom heavier than tellurium, r²SCAN's split-off energies were typically 5% under the measured ones (in Carrier and Wei, arXiv:cond-mat/0403409), while its gaps are usually too narrow, and its spin splittings have had only one test against measurement (Sakano et al., arXiv:1205.3005)."}, "notes": ["The bands, and so the gap, were made self-consistent with spin–orbit coupling, with no atom moved.", "The crystal has an inversion, which with time reversal keeps every level twofold, so no band's spins are split.", "Coordinates of k are in the reciprocal axes of the conventional cell.", "The remaining notes are on the crystal's structure and ground state.", "The gap in r²SCAN+rVV10 is typically 20 to 30% too narrow, by our tests."], "values": {"r²SCAN_gap_without_the_coupling_eV": 3.4, "r²SCAN_gap_with_the_coupling_eV": 3.36, "valence_top_at": "Γ", "conduction_bottom_at": "zone-boundary point k = (0.5, 0, 0)", "valence_spin_splitting_meV": 0, "valence_spin_splitting_coefficient_α_eV_Å": 0, "conduction_spin_splitting_meV": 0, "conduction_spin_splitting_coefficient_α_eV_Å": 0}, "structure": {"cell": {"a": 3.902, "b": 14.776, "c": 11.539, "beta": 87.96}, "sites": [["N", "4e", -0.0011, 0.1573, 0.9529], ["H", "4e", -0.0536, 0.0897, 0.3732], ["H", "4e", 0.033, 0.0768, 0.6214], ["H", "4e", 0.2317, 0.6301, 0.7005], ["H", "4e", 0.2754, 0.7065, 0.2576], ["H", "4e", 0.2279, 0.1958, 0.103], ["H", "4e", 0.3668, 0.1513, 0.6551], ["H", "4e", 0.4223, 0.0734, 0.5397], ["Cd", "2a", 0, 0, 0], ["C", "4e", -0.0389, 0.1606, 0.3969], ["C", "4e", 0.1369, 0.6837, 0.6463], ["C", "4e", 0.1609, 0.726, 0.1772], ["C", "4e", 0.1163, 0.2207, 0.0242], ["C", "4e", 0.1038, 0.1869, 0.5007], ["C", "4e", 0.239, 0.1189, 0.5836], ["Br", "4e", 0.5129, 0.5322, 0.3321]], "relaxed_in": "r²SCAN+rVV10", "starting_structure": "a measured one from the Crystallography Open Database"}, "ground_state": {"method": "r²SCAN+rVV10", "program": "dft", "energy_above_hull_meV_per_atom": 147, "magnetic_order": "none"}, "notes_on_the_results": {"notes": ["Without the coupling, neither edge is a threefold level that lies clear of the other bands, so no split-off energy is given.", "The remaining notes are on the crystal's structure and ground state.", "Its volume ends 6% smaller than in the measured structure from which it began. The calculation leaves out thermal and zero-point expansion."]}, "run_times": {"this_property": ["r²SCAN single point, 2 runs (62 atoms): 11 s (20 k-points) and 19 s (64 k-points) on 16 vCPUs (AMD EPYC).", "r²SCAN single point with band energies, 3 runs (62 atoms, 20 k-points): from 12 s (bands at 10 k-points) to 22 s (bands at 57 k-points) on 16 vCPUs (AMD EPYC), summing to 49 s.", "r²SCAN+SOC single point with band energies (62 atoms, 20 k-points, with a search for the band edges over many further k-points): 35 s on 16 vCPUs (AMD EPYC).", "Together these used 30 vCPU-minutes."]}}